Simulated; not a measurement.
{"material": "Cmcm YGe(010) on Pa-3 PdSb₂(100)", "family": "joints between two conductors", "design": {"substrate": "PdSb2", "film": "YGe", "fit": 1}, "method": "One abrupt interface between two stoichiometric slabs in vacuum, at 0 K, with the film strained to the substrate. Indices are on the axes of each space group's standard setting. Each crystal was relaxed beforehand in r²SCAN+rVV10 in VASP. The learned potential PET-MAD ranked its faces and endings, and with D3 chose the arrangement, and but for magnetic metals and some other magnets set the film's thinning and inner displacements and each slab's far face, which DFT holds as they are. r²SCAN+rVV10 in our DFT code (PAW, 480 eV, dipole correction) relaxed up to 6 Å on each side of the interface, and the same atoms of each slab alone, for up to three pairs of endings. The values are those of the pair with the highest work of separation less the cost of its two cuts, which is the potential's less what the bare slabs gain in DFT.", "check_against_measurements": {"summary": "The works were compared with published values for 30 pairs. The 6 pairs of solid elements, whose values rest on estimated surface energies, were 0.27 J/m² off (root mean square), but the 24 of a metal on a carbide, nitride or boride, mostly measured as liquid drops and then raised by 28% (the median by which the solid metals' calculated surface energies exceed their liquids' measured surface tensions), were 1.3 J/m² too high on average, and their differences hardly beat predicting none (1.15 against 1.26 J/m²). The work functions of 41 faces, nearly all of elements, were 0.31 eV off, and 0.11 eV too low on average. Works between other compounds, and the distance, are unchecked. About a fifth of the library was added after this comparison: most of its magnets, ordered alloys and semimetals, every crystal of over 24 atoms, and those with Pr, Nd or a noble gas.", "properties": {"work of separation": {"bar": "missed, with an error in a change of 1.18 J/m², against a bar of 0.45 and 1.44 for predicting no change", "least_change_taken_as_resolved": "1.45 J/m²"}, "contact potential": {"bar": "missed, with an error in a change of 0.41 eV, against a bar of 0.30 and 0.82 for predicting no change", "least_change_taken_as_resolved": "0.45 eV"}}}, "warnings": ["Nothing tests how far the two crystals would react in time, or whether this interface could be grown. Other faces, endings or oxygen contents can give very different values."], "substrate": {"formula": "PdSb2", "space_group": "Pa-3", "lattice_lengths_A": [6.495, 6.495, 6.495], "face": "(100)", "cells_in_the_ending": 1, "outer_planes_before_relaxing": "Sb₂, Pd₂ at 0.8 Å, Sb₂ at 1.6 Å", "on_the_relaxed_bare_face": "each element's outermost atom lies at a depth of 0.0 Å for Sb and 0.9 Å for Pd", "bare_work_function_eV": 4.64}, "film": {"formula": "YGe", "space_group": "Cmcm", "lattice_lengths_A": [4.276, 10.685, 3.942], "face": "(010)", "cells_in_the_ending": 1, "outer_planes_before_relaxing": "Y, Ge at 0.6 Å, Ge at 2.4 Å, Y at 3.0 Å", "on_the_relaxed_bare_face": "each element's outermost atom lies at a depth of 0.0 Å for Y and 0.4 Å for Ge", "note": "The lattice lengths are the unstrained crystal's, and the bare levels the strained film's.", "bare_work_function_eV": 2.65}, "fit": "5 cells of YGe(010) on 2 of PdSb₂(100), with [201] along [011], in 84.4 Å² and 108 atoms; the film is strained by +4.2% and −3.9% in the plane and +0.4% along its normal", "values": {"work_of_separation_J_per_m2": 1.61, "shortest_distance_across_A": 2.99, "contact_potential_eV": -1.99}, "standard_errors": {}, "definitions": {"work_of_separation_J_per_m2": "The energy to part the interface into two relaxed slabs, with the film still strained.", "shortest_distance_across_A": "The shortest distance between an atom of the substrate and one of the film.", "contact_potential_eV": "The film's work function less the substrate's, on the bare faces that join."}, "search": ["the learned potential PET-MAD, with D3's dispersion, relaxed 30 placings of 2 pairs of endings, and has a work of separation of 1.86 J/m² for this one", "PdSb₂ ends, before relaxing and in one cell of its face, in Sb₂, Pd₂ at 0.8 Å, Sb₂ at 1.6 Å", "YGe ends, before relaxing and in one cell of its face, in Y, Ge at 0.6 Å, Ge at 2.4 Å, Y at 3.0 Å"], "other_endings": ["in the same DFT with YGe ending in Ge, Y at 0.6 Å, Y at 3.0 Å, which ranks 0.28 J/m² behind: contact potential −0.15 eV and work of separation 1.36 J/m², with a bare work function of 4.49 eV for YGe and Ge–Sb nearest across (its joined cell's furthest atom, of Y, moved 0.44 Å)"], "bonding": "shortest distance across 2.99 Å (Y–Sb, the film's atom first); contacts within 1.17 times their covalent radii and 0.7 Å of both atoms' shortest: Y–Sb 10.7 per nm² at 2.99–3.81 Å, Y–Pd 5.9 per nm² at 3.06–3.68 Å", "structure": {"cell_A": [[6.495, 6.495, 0.0], [-6.495, 6.495, 0.0], [0.0, 0.0, 40.32]], "symbols": "Sb Sb Pd Pd Sb Sb Sb Sb Pd Pd Sb Sb Sb Sb Pd Pd Sb Sb Sb Sb Pd Pd Sb Sb Sb Sb Pd Pd Sb Sb Sb Sb Pd Pd Sb Sb Sb Sb Pd Pd Sb Sb Sb Sb Pd Pd Sb Sb Y Ge Ge Y Y Ge Ge Y Y Ge Ge Y Y Ge Ge Y Y Ge Ge Y Y Ge Ge Y Y Ge Ge Y Y Ge Ge Y Y Ge Ge Y Y Ge Ge Y Y Ge Ge Y Y Ge Ge Y Y Ge Ge Y Y Ge Ge Y Y Ge Ge Y", "substrate_atoms": 48, "positions_from_the_learned_potential_A": [[4.18, 4.78, 6.67], [-0.94, 8.03, 6.67], [-0.05, 3.81, 7.64], [-3.21, 7.06, 7.63], [2.4, 2.99, 8.04], [0.84, 6.24, 8.04], [4.14, 5.63, 9.74], [-0.89, 8.88, 9.75], [-6.47, 6.51, 10.59], [3.22, 3.26, 10.58], [-4.07, 7.32, 11.38], [0.82, 4.07, 11.38], [-2.4, 10.58, 12.98], [-0.84, 7.34, 12.99], [-0.02, 3.24, 13.8], [-3.24, 6.49, 13.81], [2.41, 2.42, 14.52], [0.81, 5.66, 14.56], [4.09, 5.75, 16.36], [-0.88, 9.01, 16.32], [-0.0, 0.08, 17.05], [3.24, 3.36, 16.94], [-4.14, 7.55, 17.76], [0.92, 4.27, 17.67], [-2.31, 4.78, 6.67], [-0.94, 1.54, 6.67], [-0.05, 10.31, 7.64], [3.29, 7.06, 7.63], [2.4, 9.48, 8.04], [-5.66, 6.24, 8.04], [-2.36, 5.63, 9.74], [-0.89, 2.38, 9.75], [0.02, 6.51, 10.59], [3.22, 9.76, 10.58], [2.43, 7.32, 11.38], [0.82, 10.56, 11.38], [-2.42, 4.09, 13.0], [5.66, 7.32, 13.0], [-0.0, 9.75, 13.83], [3.26, 6.49, 13.83], [2.42, 8.91, 14.58], [-5.67, 5.69, 14.61], [-2.43, 5.8, 16.35], [-0.8, 2.48, 16.35], [-0.04, 6.61, 16.97], [-3.19, 3.38, 16.95], [2.29, 7.56, 17.62], [0.91, 10.67, 17.73], [-1.72, 9.13, 33.65], [-4.32, 7.83, 33.22], [-2.37, 7.18, 31.33], [2.83, 3.28, 30.76], [-2.36, 7.18, 28.37], [-4.96, 5.88, 27.79], [-1.71, 9.12, 25.97], [-4.31, 7.82, 25.4], [-3.0, 5.23, 22.99], [-4.31, 7.83, 22.43], [-2.34, 7.15, 20.61], [2.81, 3.3, 19.98], [-3.02, 5.23, 33.65], [0.88, 10.43, 33.22], [2.83, 9.77, 31.33], [-4.96, 5.88, 30.76], [2.83, 9.77, 28.37], [0.24, 8.47, 27.79], [-3.01, 5.23, 25.97], [0.89, 10.42, 25.4], [2.19, 7.83, 23.0], [0.87, 10.41, 22.42], [2.87, 9.74, 20.68], [-5.04, 5.89, 20.1], [2.18, 7.83, 33.65], [-0.42, 6.53, 33.22], [1.53, 5.88, 31.33], [0.23, 8.47, 30.76], [1.54, 5.88, 28.37], [-1.06, 4.58, 27.79], [2.18, 7.82, 25.97], [-0.41, 6.52, 25.4], [0.88, 3.93, 23.02], [-0.41, 6.52, 22.42], [1.56, 5.88, 20.72], [0.23, 8.41, 19.86], [0.88, 3.93, 33.65], [-1.72, 2.63, 33.22], [0.23, 1.98, 31.33], [-1.06, 4.58, 30.76], [0.24, 1.98, 28.37], [4.13, 7.18, 27.79], [0.89, 3.93, 25.97], [-1.71, 2.63, 25.4], [6.07, 6.53, 23.03], [-1.72, 2.63, 22.42], [0.2, 2.04, 20.71], [-1.11, 4.6, 19.85], [6.08, 6.53, 33.65], [3.48, 5.23, 33.22], [-1.07, 11.07, 31.33], [4.13, 7.18, 30.76], [-1.06, 11.07, 28.37], [2.83, 3.28, 27.79], [6.08, 6.53, 25.97], [3.48, 5.23, 25.4], [-1.71, 9.11, 23.0], [3.49, 5.24, 22.44], [-1.14, 11.07, 20.69], [4.24, 7.18, 19.87]], "relaxed_positions_A": [[4.18, 4.78, 6.67], [-0.94, 8.03, 6.67], [-0.05, 3.81, 7.64], [-3.21, 7.06, 7.63], [2.4, 2.99, 8.04], [0.84, 6.24, 8.04], [4.14, 5.63, 9.74], [-0.89, 8.88, 9.75], [-6.47, 6.51, 10.59], [3.22, 3.26, 10.58], [-4.07, 7.32, 11.38], [0.82, 4.07, 11.38], [-2.44, 10.54, 12.99], [-0.84, 7.3, 12.99], [-0.04, 3.21, 13.77], [-3.25, 6.46, 13.79], [2.38, 2.37, 14.52], [0.8, 5.62, 14.55], [4.07, 5.78, 16.36], [-0.89, 9.02, 16.32], [-0.04, 0.11, 17.05], [3.22, 3.39, 16.92], [-4.18, 7.6, 17.74], [0.91, 4.31, 17.66], [-2.31, 4.78, 6.67], [-0.94, 1.54, 6.67], [-0.05, 10.31, 7.64], [3.29, 7.06, 7.63], [2.4, 9.48, 8.04], [-5.66, 6.24, 8.04], [-2.36, 5.63, 9.74], [-0.89, 2.38, 9.75], [0.02, 6.51, 10.59], [3.22, 9.76, 10.58], [2.43, 7.32, 11.38], [0.82, 10.56, 11.38], [-2.45, 4.05, 13.01], [5.67, 7.27, 13.0], [-0.02, 9.72, 13.81], [3.25, 6.46, 13.81], [2.4, 8.87, 14.58], [-5.68, 5.65, 14.61], [-2.48, 5.8, 16.36], [-0.8, 2.52, 16.32], [-0.08, 6.62, 16.95], [-3.23, 3.37, 16.96], [2.23, 7.56, 17.6], [0.87, 10.72, 17.72], [-1.68, 9.15, 33.67], [-4.28, 7.85, 33.23], [-2.33, 7.19, 31.34], [2.87, 3.3, 30.78], [-2.33, 7.19, 28.38], [-4.92, 5.89, 27.81], [-1.68, 9.14, 25.99], [-4.27, 7.84, 25.41], [-2.97, 5.25, 23.01], [-4.29, 7.85, 22.46], [-2.27, 7.18, 20.61], [2.86, 3.3, 19.96], [-2.98, 5.25, 33.67], [0.92, 10.45, 33.23], [2.87, 9.79, 31.34], [-4.93, 5.89, 30.78], [2.87, 9.79, 28.38], [0.27, 8.49, 27.81], [-2.98, 5.24, 25.99], [0.92, 10.44, 25.41], [2.24, 7.85, 23.02], [0.9, 10.43, 22.47], [2.94, 9.75, 20.69], [-4.96, 5.89, 20.11], [2.22, 7.85, 33.67], [-0.38, 6.55, 33.23], [1.57, 5.9, 31.34], [0.27, 8.49, 30.78], [1.57, 5.89, 28.38], [-1.03, 4.6, 27.81], [2.22, 7.84, 25.99], [-0.38, 6.54, 25.41], [0.92, 3.94, 23.04], [-0.37, 6.54, 22.41], [1.64, 5.88, 20.73], [0.3, 8.43, 19.89], [0.92, 3.95, 33.67], [-1.68, 2.65, 33.23], [0.27, 2.0, 31.34], [-1.03, 4.59, 30.78], [0.27, 2.0, 28.38], [4.17, 7.19, 27.81], [0.92, 3.94, 25.99], [-1.68, 2.65, 25.41], [6.1, 6.54, 23.04], [-1.67, 2.65, 22.4], [0.21, 2.07, 20.69], [-1.06, 4.62, 19.88], [6.11, 6.55, 33.67], [3.51, 5.25, 33.23], [-1.03, 11.09, 31.34], [4.17, 7.19, 30.78], [-1.03, 11.09, 28.38], [2.87, 3.3, 27.81], [6.12, 6.54, 25.99], [3.52, 5.24, 25.41], [-1.68, 9.12, 23.0], [3.52, 5.25, 22.41], [-1.1, 11.09, 20.67], [4.27, 7.19, 19.81]], "largest_force_eV_per_A": 0.023}, "run_times": ["structure search with the learned potential PET-MAD and D3 (108 atoms): 115 s on 16 vCPUs (AMD EPYC).", "r²SCAN+rVV10 relaxation of a slab in our DFT code, 4 runs (48 to 108 atoms): 46 to 245 s each on 16 vCPUs (AMD EPYC, Intel Xeon).", "r²SCAN+rVV10 single point of a slab in our DFT code, 4 runs (48 to 108 atoms): 105 to 492 s each on 16 vCPUs (Intel Xeon).", "r²SCAN+rVV10 relaxation of a slab in our DFT code (60 atoms): 112 s on 16 vCPUs (Intel Xeon).", "r²SCAN+rVV10 single point of a slab in our DFT code (60 atoms): 230 s on 16 vCPUs (Intel Xeon)."]}